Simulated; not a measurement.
{"formula": "BiCoSeO6", "space_group": "P-31c", "property": "effective masses", "method": {"name": "r²SCAN+U without spin–orbit coupling or phonons, as the bare bands' conductivity masses, averaged over each edge's carriers at 300 K", "program": "The DFT code and BoltzTraP2 26.3.1", "known_error": "We have no test on the edges of a gap that may lie between d levels, whose masses depend strongly on the functional and the U."}, "notes": ["A carrier's mass is the harmonic mean over directions.", "The distance to the next band is the least at one k-point, among the states within 0.1 eV of the edge.", "Spin–orbit coupling on its heavy atoms can change the masses markedly.", "The remaining notes are on the crystal's structure and ground state.", "In a compound of low-spin Fe, Co or Ni without moments, the gap in r²SCAN+U can be too wide as well as too narrow.", "With spin–orbit coupling a gap in r²SCAN+U is usually too narrow, so it needn't be nearer the real one than the gap without."], "caution": "Some of these results are doubtful; see the notes after them.", "structure": {"cell": {"a": 4.902, "c": 10.017}, "sites": [["Bi", "2b", 0, 0, 0], ["Co", "2c", "1/3", "2/3", 0.25], ["Se", "2d", "2/3", "1/3", 0.25], ["O", "12i", 0.0131, 0.3821, 0.6477]], "relaxed_in": "r²SCAN+U (U = 2.3 eV on Co)", "starting_structure": "a guess, made by putting other elements into another crystal's structure, and relaxing or resizing it with learned potentials"}, "values": {"electron_mass_mₑ": 0.98, "electron_masses_by_direction_mₑ": {"in the ab plane": 1.1, "along c": 0.77}, "electron_density_of_states_mass_mₑ": 2.9, "effective_density_of_conduction_states_at_300_K_per_cm3": 1.2e+20, "conduction_bottom_at": "M", "distance_to_the_next_conduction_band_eV": 0.45, "hole_mass_mₑ": 1.4, "hole_masses_by_direction_mₑ": {"in the ab plane": 1.7, "along c": 0.97}, "hole_density_of_states_mass_mₑ": 1.9, "effective_density_of_valence_states_at_300_K_per_cm3": 6.6e+19, "valence_top_at": "Γ", "distance_to_the_next_valence_band_eV": 0.14}, "ground_state": {"method": "r²SCAN+U", "program": "dft", "energy_above_hull_meV_per_atom": 38, "magnetic_order": "none"}, "notes_on_the_results": {"notes": ["With spin–orbit coupling the valence top is at M, so the holes' masses may differ from these."]}, "run_times": {"this_property": ["r²SCAN+U single point with band energies, 5 runs (18 atoms, 256 k-points): from 11 s (bands at 43 k-points) to 27 s (bands at 320 k-points) on 16 vCPUs (AMD EPYC), summing to 98 s.", "r²SCAN+U single point with band energies (18 atoms, 256 k-points, bands at 17 k-points): 24 s on 4 vCPUs (AMD EPYC).", "BoltzTraP2, band interpolation and Boltzmann transport (18 atoms, 6 bands, 531 irreducible k-points): 23 s on 4 vCPUs (Intel Xeon).", "Together these used 29 vCPU-minutes."]}}